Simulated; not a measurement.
{"formula": "K3BiSe3", "space_group": "P2_13", "property": "relaxed structure and formation energy", "method": {"name": "r²SCAN+rVV10", "program": "dft", "known_error": "On compounds with a large volume per atom in our tests, it missed measured formation enthalpies by 0.06 eV per atom and volumes by 1.7% on average. Its competing phases and elements may have used any of our builds. Put on one zero, their energies agreed within 0.13 meV per atom in nine of ten, but about one magnetic run in fifty ended in another state."}, "notes": ["A learned potential took the relaxation's first steps, and DFT finished it. No distortion of lower symmetry was looked for, except any that an order of spins or orbitals brings, so the crystal may be unstable against one.", "The values with spin–orbit coupling rest on a further run, with no atom moved. All the others leave it out. In our tests on four compounds of Pb, formation energies lay 0.12 eV per atom below measured enthalpies on average without the coupling, and 0.03 below with it.", "The hull is built from a list of measured and predicted phases of these elements, in the same method. Most of those were relaxed by a learned potential and then loosely by DFT, which in a few left the potential's cell as it was.", "Without spin–orbit coupling, which lowers free atoms of Tl, Pb, Bi and Po, the cohesive energy is too high.", "A label such as K1 counts that element's sites, in the structure's order.", "The formation energy is relative to bcc K, rhombohedral Bi and trigonal Se.", "Our list of phases has no other structure of this formula, so none was compared.", "Without spin–orbit coupling, the gap in r²SCAN+rVV10 of a compound of Pb, Bi or Po can be far wider than the real one, as it is in PbTe and Bi₂Te₃.", "With spin–orbit coupling a gap in r²SCAN+rVV10 is usually too narrow, so it needn't be nearer the real one than the gap without."], "caution": "Some of these results are doubtful; see the notes after them.", "structure": {"cell": {"a": 9.685}, "sites": [["K", "4a", 0.0715, 0.0715, 0.0715], ["K", "4a", 0.3155, 0.3155, 0.3155], ["K", "4a", 0.8243, 0.8243, 0.8243], ["Bi", "4a", 0.538, 0.538, 0.538], ["Se", "12b", 0.0006, 0.2253, 0.3859]], "relaxed_in": "r²SCAN+rVV10", "before_relaxation": {"source": "a measured one from the Crystallography Open Database", "space_group": "P2_13", "cell": {"a": 9.719}, "sites": [["K", "4a", 0.0729, 0.0729, 0.0729], ["K", "4a", 0.3146, 0.3146, 0.3146], ["K", "4a", 0.8236, 0.8236, 0.8236], ["Bi", "4a", 0.5365, 0.5365, 0.5365], ["Se", "12b", 0.0006, 0.2246, 0.3879]]}}, "values": {"formation_energy_eV_per_atom": -1.127, "energy_above_hull_meV_per_atom": 0, "cohesive_energy_eV_per_atom": 3.04, "band_gap_eV": 2.4, "gap_is_direct": false, "least_direct_gap_eV": 2.41, "density_g_per_cm3": 4.12, "volume_Å3_per_atom": 32.45, "magnetic_order": "none", "formation_energy_with_spin_orbit_eV_per_atom": -1.101, "band_gap_with_spin_orbit_eV": 2.02, "least_direct_gap_with_spin_orbit_eV": 2.05, "dimensions_of_bonding": 3, "is_polar": false, "nearest_neighbours_Å": {"Bi–Se": 2.68, "K–Se": 3.24}, "neighbours": {"K1": "6 Se (3 at 3.45 and 3 at 3.46 Å) [KSe₆ octahedron, angles 83 to 106°]", "K2": "6 Se (3 at 3.25 and 3 at 3.43 Å) [KSe₆ octahedron, angles 74 to 106°]", "K3": "6 Se (3 at 3.24 and 3 at 3.42 Å)", "Bi": "3 Se at 2.68 Å [BiSe₃ trigonal pyramid]", "Se": "1 Bi at 2.68 Å and 6 K at 3.24 to 3.46 Å"}, "shortest_distances_of_other_pairs_Å": {"K–Bi": 3.73, "K–K": 3.74}, "lowest_mixture_of_other_formulas": [{"formula": "KBiSe2", "space_group": "R-3m", "share_of_atoms": 0.571, "formation_energy_eV_per_atom": -0.928}, {"formula": "K2Se", "space_group": "Fm-3m", "share_of_atoms": 0.429, "formation_energy_eV_per_atom": -1.292, "structure_is_from": "the Materials Project"}], "energy_above_that_mixture_meV_per_atom": -43}, "measured": ["Measured at 100 K: a = 9.719 Å (Thiele et al., Dalton Transactions, 2015; COD 7037272). The relaxed volume is 1.1% smaller. In the measured cell, the relaxed fractional coordinates put every atom within 0.03 Å of its measured place.", "Measured: volume 32.79 Å³/atom (100 K, diffraction)."], "notes_on_the_results": {"notes": ["The relaxed crystal is itself among the listed phases, one from the Materials Project, and the Materials Project or the COD lists a sample in its space group.", "No moments survive from a start with parallel spins.", "The band gap is indirect, from a point near k = (0.28, 0, 0) to a point near k = (0.44, 0, 0). At their nearest, the two edges' k-points lie 0.11 Å⁻¹ apart. The least direct gap lies at a point near k = (0.33, 0, 0.11). Here k is in the reciprocal axes of the conventional cell.", "Its band edges weren't searched for again with spin–orbit coupling, so its gap with that may be too wide."]}, "run_times": {"relaxation_and_ground_state": ["r²SCAN+rVV10 single point, 3 runs (28 atoms): from 19 s (2×2×2 k-mesh) to 82 s (54 k-points) on 4 vCPUs, summing to 2.4 min.", "r²SCAN+rVV10 relaxation (28 atoms, 3×3×3 k-mesh, 5 steps): 42 s on 4 vCPUs (Intel Xeon 6975P-C).", "r²SCAN+rVV10 single point with band energies, 2 runs (28 atoms, 3×3×3 k-mesh): 26 s (bands at 4 k-points) and 53 s (bands at 20 k-points) on 4 vCPUs (AMD EPYC).", "r²SCAN+rVV10 single point with band energies, 2 runs (28 atoms, 3×3×3 k-mesh): 19 s (bands at 19 k-points) and 45 s (bands at 27 k-points) on 16 vCPUs.", "r²SCAN+rVV10+SOC single point with band energies, 2 runs (28 atoms, 2×2×2 k-mesh, bands at 11 k-points): 39 to 45 s each on 16 vCPUs (AMD EPYC).", "Together these used 57 vCPU-minutes."]}}